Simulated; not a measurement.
{"formula": "HfTaCo4", "space_group": "F-43m", "property": "magnetic ground state among collinear orders", "method": {"name": "r²SCAN", "program": "dft", "known_error": "On metals of V to Ni other than oxides and halides in our tests, it told rightly whether a magnet has a net moment or is an antiferromagnet in 82 of 96, made strong magnets' net moments 14% too large on average, and gave moments to 13 of 22 that have no magnetic order. Its competing phases and elements may have used any of our builds. Put on one zero, their energies agreed within 0.13 meV per atom in nine of ten, but about one magnetic run in fifty ended in another state."}, "notes": ["The moments are spins alone, and a site's is that within a sphere whose radius is about 0.4 of its atom's shortest bond.", "The values with spin–orbit coupling rest on a further run, with no atom moved and the spins started along c. All the others leave it out.", "The polarisation is averaged over about 0.1 eV.", "Moments that are too large can reverse the polarisation's sign, as they do in iron.", "r²SCAN puts the magnetic metals Cr, Fe and Co too low in energy beside many of their compounds, so one that has been made can seem unstable, most of all where that element is among its competing phases.", "In our tests r²SCAN made most magnetic metals' net moments too large, a few by over half. A weak moment can be several times too large, and even a large one may not be real."], "caution": "Some of these results are doubtful; see the notes after them.", "values": {"magnetic_order": "ferromagnetic", "kind_of_order_is_decided_in_this_method": true, "net_moment_μB_per_formula_unit": 4.82, "magnetisation_T": 0.71, "site_moments_μB": {"Hf": -0.16, "Ta": -0.11, "Co": 1.4}, "spin_polarisation_at_fermi_level_percent": 43, "with_spin_orbit": {"sizes_of_spin_moments_μB": {"Hf": 0.16, "Co": 1.38}, "net_spin_moment_μB_per_formula_unit": 4.71}, "without_it_on_the_same_k_points": {"sizes_of_spin_moments_μB": {"Hf": 0.16, "Co": 1.38}, "net_spin_moment_μB_per_formula_unit": 4.72}, "list_of_orders": [{"order": "parallel spins", "energy_meV_per_magnetic_atom": 0}, {"order": "spins opposed in 1/4 of the Co–Co pairs at 2.41 Å and half at 4.17 Å", "energy_meV_per_magnetic_atom": 30}, {"order": "spins opposed in 1/3 of the Co–Co pairs at 2.41 Å and 2/3 at 4.17 Å", "energy_meV_per_magnetic_atom": 63}, {"order": "spins opposed in 2/3 of the Co–Co pairs at 2.41 Å and 1/3 at 4.17 Å", "energy_meV_per_magnetic_atom": 68}]}, "structure": {"cell": {"a": 6.816}, "sites": [["Hf", "4a", 0, 0, 0], ["Ta", "4c", 0.25, 0.25, 0.25], ["Co", "16e", 0.6248, 0.6248, 0.6248]], "relaxed_in": "r²SCAN", "starting_structure": "a calculated one from the Alexandria database"}, "ground_state": {"method": "r²SCAN", "program": "dft", "energy_above_hull_meV_per_atom": 78}, "notes_on_the_results": {"notes": ["By their coarse meshes of k-points, the list's energies can be several meV off.", "This is the lowest state found from eight collinear starts. The list's distances and energies, per Co, are from rougher runs with fewer k-points, on the structure relaxed from parallel spins. With the two compared states relaxed and with the full k-points, the best other state lies 26 meV per Co higher. The list leaves out further states, from +53 up."]}}